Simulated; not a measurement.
{"formula": "Ni2S3", "space_group": "R-3", "property": "Bader charges", "method": {"name": "r²SCAN, with Bader's analysis of the density", "program": "our DFT code", "known_error": "In our tests on over 100 crystals, our DFT code's and VASP's mean charges of an element differed by 0.01 e in the median, and by about 0.3 e at most, in perchlorates, where our DFT code's match a calculation with all the electrons."}, "notes": ["A Bader charge is not an oxidation state: in a salt it's usually smaller, and in an alloy it also counts how the atoms share the space.", "Our own script averages the atoms' charges, and gives any maximum of the density on a bond between two like atoms of a non-metal or metalloid to those atoms.", "Electrons between the atoms, as in an electride, count as an atom's unless the density has a maximum there.", "The remaining notes are on the crystal's structure and ground state.", "Without a U, r²SCAN can turn an insulating sulfide or selenide with moments into a metal, as r²SCAN did GaV₄S₈ in our tests, though most such metals had no gap in HSE06 either.", "r²SCAN can give a metal moments that are too large, or that the real one lacks, and can choose the wrong order."], "values": {"mean_charges_e": {"Ni": 0.76, "S": -0.51}, "mean_basin_volumes_Å3": {"Ni": 9.5, "S": 19.8}}, "structure": {"cell": {"a": 5.828, "c": 15.991}, "sites": [["Ni", "3a", 0, 0, 0], ["Ni", "3b", 0, 0, 0.5], ["Ni", "6c", 0, 0, 0.1741], ["S", "18f", 0.0007, 0.3191, 0.091]], "relaxed_in": "r²SCAN", "starting_structure": "a calculated one from the Alexandria database"}, "ground_state": {"method": "r²SCAN", "program": "our DFT code", "energy_above_hull_meV_per_atom": 90, "magnetic_order": "ferrimagnetic"}, "run_times": {"this_property": ["Our DFT code, r²SCAN single point with Bader charges (10 atoms, 9×9×9 k-mesh, spin-polarised): 62 s on 16 vCPUs (Intel Xeon)."]}}